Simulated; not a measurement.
{"formula": "CaBeSiO4", "space_group": "Cm", "property": "band gap", "method": {"name": "HSE06, without phonons or spin–orbit coupling, but for the values that name the coupling", "program": "dft"}, "notes": ["Coordinates of k are in the reciprocal axes of the conventional cell."], "structure": {"cell": {"a": 8.217, "b": 5.118, "c": 4.749, "beta": 125.01}, "sites": [["Ca", "2a", 0, 0, 0], ["Be", "2a", 0.2724, 0, 0.794], ["Si", "2a", 0.5177, 0, 0.5377], ["O", "2a", 0.3065, 0, 0.4931], ["O", "2a", 0.4848, 0, 0.1657], ["O", "4b", 0.1466, 0.2487, 0.7642]], "relaxed_in": "r²SCAN", "starting_structure": "a calculated one from the Alexandria database"}, "values": {"band_gap_eV": 6.08, "gap_type": "indirect", "valence_top_at": "zone-boundary point k = (1, 0, −0.5)", "conduction_bottom_at": "Γ", "least_direct_gap_eV": 6.22, "least_direct_gap_at": "Γ", "band_gap_with_spin_orbit_eV": 6.08}, "ground_state": {"method": "r²SCAN", "program": "dft", "energy_above_hull_meV_per_atom": 69, "band_gap_eV": 4.98, "magnetic_order": "none"}, "notes_on_the_results": {"notes": ["Spin–orbit coupling doesn't change the gap in r²SCAN on this structure, and so is taken not to change HSE06's."], "on_the_method": {"known_error": "In our tests on 19 crystals other than halides to which it gave over 6 eV, HSE06 missed the measured gap, mostly an edge of absorption, by 0.65 eV on average, and was usually too narrow."}}, "run_times": {"this_property": ["HSE06 single point (7 atoms, 4×4×4 k-mesh): 8 s on 16 vCPUs (Intel Xeon).", "r²SCAN+SOC single point with band energies (7 atoms, 5×5×5 k-mesh, with a search for the band edges over many further k-points): 17 s on 16 vCPUs (Intel Xeon).", "Together these used 6.7 vCPU-minutes.", "Of these, the runs added for a study of the band edges with spin–orbit coupling (methods run: r²SCAN+SOC) used 4.5 vCPU-minutes.", "A calculation may also rest on runs that weren't added for it."]}}